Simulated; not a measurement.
{"material": "amorphous Tm₀.₅Zn₀.₅O₀.₉₁N₀.₂₃ on 4H-SiC", "family": "amorphous insulators on GaN and silicon carbide", "design": {"channel": "4H-SiC", "host": "Tm", "guest": "Zn", "share": 0.5, "nitrogen": 0.2}, "what": "one periodic stack of amorphous Tm₀.₅Zn₀.₅O₀.₉₁N₀.₂₃ and 4H-SiC(0001), with two interfaces", "formula": "Tm26Zn26C120H24N14O56Si120", "method": "Quenched from the melt with the learned potential PET-MAD, and partly relaxed in r²SCAN (our DFT code) with the channel's inner planes held. The barriers use this stack's line-up, HSE06 edges for the channel, and dielectric-dependent PBE0 edges for the vibrating glass. The channel is two mirrored halves, whose backs are capped with hydrogen and face each other across a gap.", "check_against_measurements": {"summary": "Barriers for holes were compared with 18 photoemission values from three groups, mostly of simple oxides on GaN. A change of insulator within one group's values was 0.63 eV off, against 1.03 eV for predicting no change, but among the metal oxides alone it was hardly better than predicting no change. Barriers for electrons failed the same check (1.6 eV off, no better than no change), and oxynitrides, the interface's own dipole and the other properties are unchecked.", "properties": {"barrier for holes": {"bar": "missed, with an error in a change of 0.63 eV, where 0.5 was allowed and predicting no change gives 1.03", "least_change_taken_as_resolved": "0.65 eV"}}, "failed": {"barrier for electrons": "an error in a change of 1.63 eV, against a bar of 0.50 and 1.60 for predicting no change"}}, "known_limit": "Against 12 measured cases on GaN and SiC, ten of this method's conduction edges were within about 0.8 eV, as often high as low. MgO's was about 3 eV too low, and that of an oxide of Al and Ti 1.5 eV too high. So a change in the barrier for electrons between insulators was no better than predicting none. Where our DFT code holds a lanthanide's 4f shell in the core, it uses pslibrary's PAW files with an added f projector. That projector was set by agreement with VASP, so a repeat in VASP isn't wholly independent.", "caveats": ["The learned potential treated Tm as Lu. DFT has Tm with its 4f shell in the core, so the edges leave out any 4f levels.", "By our own rule, a cell is partly crystallised if its cations' strongest Bragg peak is over half a perfect crystal's. Glassy ones have 0.15 to 0.4 of it, and some lie between.", "The hybrid's gaps of these glasses can miss those of real films by about 2 eV either way. Silica's is 9.9 eV against a measured 8.9 (Afanas'ev and Stesmans, 2000), and MgO's barriers on GaN are 2.3 eV for holes and 0.1 for electrons, against a measured 1.2 and 2.8 (Supardan and colleagues, 2019)."], "quench_ps": 14.1, "partly_crystallised": false, "strongest_bragg_peak_of_the_cations": 0.22, "barriers_ev": {"electrons": -0.863, "holes": 1.045}, "r2scan_gap_at_one_k_point_ev": 0.041, "largest_force_left_ev_angstrom": 0.449, "structure_from_learned_potential": {"lattice_angstrom": [[9.228, 5.328, 0.0], [-9.228, 5.328, 0.0], [0.0, 0.0, 46.611]], "sites_fractional": [["Si", 0.0003, 0.4955, 0.5887], ["Si", 0.1669, 0.833, 0.5883], ["Si", 0.002, 0.0014, 0.5877], ["Si", 0.1696, 0.332, 0.586], ["Si", 0.3328, 0.6637, 0.5883], ["Si", 0.3377, 0.1687, 0.5887], ["Si", 0.5016, 0.5014, 0.5882], ["Si", 0.671, 0.8339, 0.5903], ["Si", 0.4987, 0.9959, 0.5882], ["Si", 0.6672, 0.3347, 0.5882], ["Si", 0.8364, 0.6657, 0.59], ["Si", 0.8302, 0.1652, 0.5885], ["C", 0.1663, 0.6651, 0.575], ["C", 0.3342, 0.9992, 0.5747], ["C", 0.1698, 0.1655, 0.5738], ["C", 0.3356, 0.5006, 0.5737], ["C", 0.502, 0.831, 0.5753], ["C", 0.5016, 0.3351, 0.5744], ["C", 0.6698, 0.6677, 0.5755], ["C", 0.8335, 0.0004, 0.575], ["C", 0.6644, 0.1653, 0.5747], ["C", 0.8354, 0.4992, 0.5748], ["C", 0.0008, 0.8329, 0.5747], ["C", 0.9992, 0.3301, 0.5743], ["Si", 0.1663, 0.6664, 0.5343], ["Si", 0.3333, 0.9999, 0.5343], ["Si", 0.1673, 0.1661, 0.5338], ["Si", 0.3341, 0.5005, 0.5337], ["Si", 0.5007, 0.8328, 0.5345], ["Si", 0.5002, 0.3337, 0.5341], ["Si", 0.6675, 0.6672, 0.5347], ["Si", 0.833, 0.9999, 0.5344], ["Si", 0.6661, 0.1664, 0.5342], ["Si", 0.8337, 0.5002, 0.5344], ["Si", 0.9999, 0.8329, 0.5343], ["Si", 0.9993, 0.3326, 0.534], ["C", 0.1667, 0.5, 0.5205], ["C", 0.3333, 0.8333, 0.5205], ["C", 0.1667, 1.0, 0.5205], ["C", 0.3333, 0.3333, 0.5205], ["C", 0.5, 0.6667, 0.5205], ["C", 0.5, 0.1667, 0.5205], ["C", 0.6667, 0.5, 0.5205], ["C", 0.8333, 0.8333, 0.5205], ["C", 0.6667, 1.0, 0.5205], ["C", 0.8333, 0.3333, 0.5205], ["C", 0.0, 0.6667, 0.5205], ["C", 0.0, 0.1667, 0.5205], ["Si", 0.1667, 0.5, 0.4799], ["Si", 0.3333, 0.8333, 0.4799], ["Si", 0.1667, 1.0, 0.4799], ["Si", 0.3333, 0.3333, 0.4799], ["Si", 0.5, 0.6667, 0.4799], ["Si", 0.5, 0.1667, 0.4799], ["Si", 0.6667, 0.5, 0.4799], ["Si", 0.8333, 0.8333, 0.4799], ["Si", 0.6667, 1.0, 0.4799], ["Si", 0.8333, 0.3333, 0.4799], ["Si", 0.0, 0.6667, 0.4799], ["Si", 0.0, 0.1667, 0.4799], ["C", 0.1667, 0.6667, 0.4664], ["C", 0.3333, 0.0, 0.4664], ["C", 0.1667, 0.1667, 0.4664], ["C", 0.3333, 0.5, 0.4664], ["C", 0.5, 0.8333, 0.4664], ["C", 0.5, 0.3333, 0.4664], ["C", 0.6667, 0.6667, 0.4664], ["C", 0.8333, 0.0, 0.4664], ["C", 0.6667, 0.1667, 0.4664], ["C", 0.8333, 0.5, 0.4664], ["C", 0.0, 0.8333, 0.4664], ["C", 0.0, 0.3333, 0.4664], ["Si", 0.1667, 0.6667, 0.4259], ["Si", 0.3333, 0.0, 0.4259], ["Si", 0.1667, 0.1667, 0.4259], ["Si", 0.3333, 0.5, 0.4259], ["Si", 0.5, 0.8333, 0.4259], ["Si", 0.5, 0.3333, 0.4259], ["Si", 0.6667, 0.6667, 0.4259], ["Si", 0.8333, 0.0, 0.4259], ["Si", 0.6667, 0.1667, 0.4259], ["Si", 0.8333, 0.5, 0.4259], ["Si", 0.0, 0.8333, 0.4259], ["Si", 0.0, 0.3333, 0.4259], ["C", 1.0, 0.5, 0.4125], ["C", 0.1667, 0.8333, 0.4125], ["C", 0.0, 0.0, 0.4125], ["C", 0.1667, 0.3333, 0.4125], ["C", 0.3333, 0.6667, 0.4125], ["C", 0.3333, 0.1667, 0.4125], ["C", 0.5, 0.5, 0.4125], ["C", 0.6667, 0.8333, 0.4125], ["C", 0.5, 1.0, 0.4125], ["C", 0.6667, 0.3333, 0.4125], ["C", 0.8333, 0.6667, 0.4125], ["C", 0.8333, 0.1667, 0.4125], ["Si", 1.0, 0.5, 0.3719], ["Si", 0.1667, 0.8333, 0.3719], ["Si", 0.0, 0.0, 0.3719], ["Si", 0.1667, 0.3333, 0.3719], ["Si", 0.3333, 0.6667, 0.3719], ["Si", 0.3333, 0.1667, 0.3719], ["Si", 0.5, 0.5, 0.3719], ["Si", 0.6667, 0.8333, 0.3719], ["Si", 0.5, 1.0, 0.3719], ["Si", 0.6667, 0.3333, 0.3719], ["Si", 0.8333, 0.6667, 0.3719], ["Si", 0.8333, 0.1667, 0.3719], ["C", 0.1667, 0.6667, 0.3583], ["C", 0.3333, 0.0, 0.3583], ["C", 0.1667, 0.1667, 0.3583], ["C", 0.3333, 0.5, 0.3583], ["C", 0.5, 0.8333, 0.3583], ["C", 0.5, 0.3333, 0.3583], ["C", 0.6667, 0.6667, 0.3583], ["C", 0.8333, 0.0, 0.3583], ["C", 0.6667, 0.1667, 0.3583], ["C", 0.8333, 0.5, 0.3583], ["C", 0.0, 0.8333, 0.3583], ["C", 0.0, 0.3333, 0.3583], ["H", 0.1667, 0.6667, 0.3354], ["H", 0.3333, 0.0, 0.3354], ["H", 0.1667, 0.1667, 0.3354], ["H", 0.3333, 0.5, 0.3354], ["H", 0.5, 0.8333, 0.3354], ["H", 0.5, 0.3333, 0.3354], ["H", 0.6667, 0.6667, 0.3354], ["H", 0.8333, 0.0, 0.3354], ["H", 0.6667, 0.1667, 0.3354], ["H", 0.8333, 0.5, 0.3354], ["H", 0.0, 0.8333, 0.3354], ["H", 0.0, 0.3333, 0.3354], ["Si", 0.0005, 0.5051, 0.9996], ["Si", 0.1623, 0.837, 0.9982], ["Si", 0.9904, 0.0011, 0.9967], ["Si", 0.1655, 0.3356, 0.0015], ["Si", 0.3338, 0.668, 0.9997], ["Si", 0.3309, 0.1681, 0.9977], ["Si", 0.4981, 0.4988, 0.9979], ["Si", 0.6637, 0.833, 0.0024], ["Si", 0.5041, 0.0049, 0.9972], ["Si", 0.6694, 0.3381, 0.0006], ["Si", 0.8302, 0.6691, 0.0011], ["Si", 0.8351, 0.1756, 0.0003], ["C", 0.1673, 0.6709, 0.0127], ["C", 0.3336, 0.0026, 0.0116], ["C", 0.164, 0.1657, 0.0124], ["C", 0.3347, 0.5024, 0.0134], ["C", 0.4974, 0.8362, 0.0136], ["C", 0.4979, 0.3333, 0.0126], ["C", 0.6622, 0.6646, 0.0142], ["C", 0.8304, 0.0047, 0.0135], ["C", 0.6666, 0.1698, 0.0134], ["C", 0.8348, 0.5034, 0.0142], ["C", 0.9978, 0.8375, 0.013], ["C", 0.0002, 0.3389, 0.0142], ["Si", 0.1668, 0.6677, 0.0534], ["Si", 0.3335, 0.0006, 0.0528], ["Si", 0.1663, 0.1655, 0.0532], ["Si", 0.3344, 0.5008, 0.0538], ["Si", 0.499, 0.8342, 0.0538], ["Si", 0.499, 0.3331, 0.0533], ["Si", 0.6654, 0.6655, 0.0542], ["Si", 0.8336, 0.0012, 0.0538], ["Si", 0.6661, 0.1665, 0.0537], ["Si", 0.8339, 0.5006, 0.0541], ["Si", 0.0001, 0.8348, 0.0534], ["Si", 0.9998, 0.3344, 0.0542], ["C", 0.1667, 0.5, 0.0674], ["C", 0.3333, 0.8333, 0.0674], ["C", 0.1667, 1.0, 0.0674], ["C", 0.3333, 0.3333, 0.0674], ["C", 0.5, 0.6667, 0.0674], ["C", 0.5, 0.1667, 0.0674], ["C", 0.6667, 0.5, 0.0674], ["C", 0.8333, 0.8333, 0.0674], ["C", 0.6667, 1.0, 0.0674], ["C", 0.8333, 0.3333, 0.0674], ["C", 0.0, 0.6667, 0.0674], ["C", 0.0, 0.1667, 0.0674], ["Si", 0.1667, 0.5, 0.108], ["Si", 0.3333, 0.8333, 0.108], ["Si", 0.1667, 1.0, 0.108], ["Si", 0.3333, 0.3333, 0.108], ["Si", 0.5, 0.6667, 0.108], ["Si", 0.5, 0.1667, 0.108], ["Si", 0.6667, 0.5, 0.108], ["Si", 0.8333, 0.8333, 0.108], ["Si", 0.6667, 1.0, 0.108], ["Si", 0.8333, 0.3333, 0.108], ["Si", 0.0, 0.6667, 0.108], ["Si", 0.0, 0.1667, 0.108], ["C", 0.1667, 0.6667, 0.1216], ["C", 0.3333, 0.0, 0.1216], ["C", 0.1667, 0.1667, 0.1216], ["C", 0.3333, 0.5, 0.1216], ["C", 0.5, 0.8333, 0.1216], ["C", 0.5, 0.3333, 0.1216], ["C", 0.6667, 0.6667, 0.1216], ["C", 0.8333, 0.0, 0.1216], ["C", 0.6667, 0.1667, 0.1216], ["C", 0.8333, 0.5, 0.1216], ["C", 0.0, 0.8333, 0.1216], ["C", 0.0, 0.3333, 0.1216], ["Si", 0.1667, 0.6667, 0.1621], ["Si", 0.3333, 0.0, 0.1621], ["Si", 0.1667, 0.1667, 0.1621], ["Si", 0.3333, 0.5, 0.1621], ["Si", 0.5, 0.8333, 0.1621], ["Si", 0.5, 0.3333, 0.1621], ["Si", 0.6667, 0.6667, 0.1621], ["Si", 0.8333, 0.0, 0.1621], ["Si", 0.6667, 0.1667, 0.1621], ["Si", 0.8333, 0.5, 0.1621], ["Si", 0.0, 0.8333, 0.1621], ["Si", 0.0, 0.3333, 0.1621], ["C", 1.0, 0.5, 0.1754], ["C", 0.1667, 0.8333, 0.1754], ["C", 0.0, 0.0, 0.1754], ["C", 0.1667, 0.3333, 0.1754], ["C", 0.3333, 0.6667, 0.1754], ["C", 0.3333, 0.1667, 0.1754], ["C", 0.5, 0.5, 0.1754], ["C", 0.6667, 0.8333, 0.1754], ["C", 0.5, 1.0, 0.1754], ["C", 0.6667, 0.3333, 0.1754], ["C", 0.8333, 0.6667, 0.1754], ["C", 0.8333, 0.1667, 0.1754], ["Si", 1.0, 0.5, 0.2161], ["Si", 0.1667, 0.8333, 0.2161], ["Si", 0.0, 0.0, 0.2161], ["Si", 0.1667, 0.3333, 0.2161], ["Si", 0.3333, 0.6667, 0.2161], ["Si", 0.3333, 0.1667, 0.2161], ["Si", 0.5, 0.5, 0.2161], ["Si", 0.6667, 0.8333, 0.2161], ["Si", 0.5, 1.0, 0.2161], ["Si", 0.6667, 0.3333, 0.2161], ["Si", 0.8333, 0.6667, 0.2161], ["Si", 0.8333, 0.1667, 0.2161], ["C", 0.1667, 0.6667, 0.2296], ["C", 0.3333, 0.0, 0.2296], ["C", 0.1667, 0.1667, 0.2296], ["C", 0.3333, 0.5, 0.2296], ["C", 0.5, 0.8333, 0.2296], ["C", 0.5, 0.3333, 0.2296], ["C", 0.6667, 0.6667, 0.2296], ["C", 0.8333, 0.0, 0.2296], ["C", 0.6667, 0.1667, 0.2296], ["C", 0.8333, 0.5, 0.2296], ["C", 0.0, 0.8333, 0.2296], ["C", 0.0, 0.3333, 0.2296], ["H", 0.1667, 0.6667, 0.2526], ["H", 0.3333, 0.0, 0.2526], ["H", 0.1667, 0.1667, 0.2526], ["H", 0.3333, 0.5, 0.2526], ["H", 0.5, 0.8333, 0.2526], ["H", 0.5, 0.3333, 0.2526], ["H", 0.6667, 0.6667, 0.2526], ["H", 0.8333, 0.0, 0.2526], ["H", 0.6667, 0.1667, 0.2526], ["H", 0.8333, 0.5, 0.2526], ["H", 0.0, 0.8333, 0.2526], ["H", 0.0, 0.3333, 0.2526], ["N", 0.8395, 0.6612, 0.6265], ["Zn", 0.1156, 0.4952, 0.6953], ["O", 0.6044, 0.3243, 0.9108], ["O", 0.4274, 0.7165, 0.6773], ["O", 0.8463, 0.1961, 0.9649], ["O", 0.3202, 0.8281, 0.8959], ["Tm", 0.3243, 0.4814, 0.6514], ["O", 0.6176, 0.7926, 0.9112], ["N", 0.9942, 0.6071, 0.7461], ["N", 0.9701, 0.0022, 0.9606], ["Tm", 0.8075, 0.4648, 0.8835], ["O", 0.3311, 0.2896, 0.8615], ["Tm", 0.9318, 0.8588, 0.8226], ["O", 0.9205, 0.373, 0.7175], ["O", 0.8334, 0.9189, 0.7882], ["Tm", 0.5128, 0.9657, 0.7198], ["Tm", 0.3224, 0.8174, 0.653], ["Zn", 0.6193, 0.8607, 0.6618], ["Tm", 0.7798, 0.0041, 0.9418], ["Zn", 0.4699, 0.7881, 0.8887], ["Tm", 0.0215, 0.3555, 0.9373], ["O", 0.4517, 0.4327, 0.6823], ["O", 0.0913, 0.2992, 0.8449], ["O", 0.3297, 0.6579, 0.6233], ["O", 0.5468, 0.7662, 0.8082], ["O", 0.0012, 0.4818, 0.6238], ["O", 0.0067, 0.0054, 0.6224], ["N", 0.0976, 0.3192, 0.6775], ["O", 0.7971, 0.6263, 0.7991], ["Tm", 0.6324, 0.4036, 0.8189], ["Zn", 0.5168, 0.6676, 0.9452], ["N", 0.155, 0.8365, 0.9609], ["O", 0.3467, 0.1723, 0.6234], ["O", 0.8201, 0.4109, 0.839], ["Zn", 0.2674, 0.3472, 0.7355], ["Zn", 0.6537, 0.9423, 0.7819], ["Zn", 0.4805, 0.3391, 0.8854], ["Tm", 0.1725, 0.4719, 0.8755], ["Tm", 0.0751, 0.7909, 0.7088], ["O", 0.488, 0.4883, 0.808], ["O", 0.3295, 0.1705, 0.9613], ["O", 0.8569, 0.62, 0.6847], ["Tm", 0.6536, 0.491, 0.6534], ["N", 0.5161, 0.0095, 0.96], ["Zn", 0.2128, 0.7466, 0.7628], ["O", 0.3414, 0.6704, 0.964], ["O", 0.3554, 0.9133, 0.8309], ["Zn", 0.6687, 0.4987, 0.944], ["Tm", 0.9729, 0.5736, 0.8116], ["Tm", 0.5137, 0.6292, 0.7111], ["O", 0.6321, 0.4914, 0.8596], ["Tm", 0.6341, 0.6759, 0.7755], ["Zn", 0.2579, 0.0009, 0.8082], ["Zn", 0.8835, 0.2012, 0.6981], ["Zn", 0.5241, 0.058, 0.8085], ["N", 0.4356, 0.1936, 0.8035], ["Tm", 0.7742, 0.4629, 0.7194], ["N", 0.5758, 0.1963, 0.7363], ["Tm", 0.5644, 0.644, 0.8438], ["O", 0.6792, 0.3456, 0.9659], ["N", 0.5948, 0.8233, 0.7429], ["Tm", 0.8809, 0.841, 0.6543], ["Zn", 0.9808, 0.6705, 0.9453], ["O", 0.992, 0.4538, 0.8984], ["Tm", 0.0594, 0.4443, 0.7566], ["Zn", 0.98, 0.6225, 0.6472], ["Zn", 0.3484, 0.7251, 0.8164], ["Zn", 0.9819, 0.2768, 0.8116], ["Tm", 0.6335, 0.1597, 0.6521], ["N", 0.2683, 0.1779, 0.7362], ["O", 0.9329, 0.846, 0.7348], ["O", 0.1337, 0.0364, 0.8392], ["Zn", 0.783, 0.8931, 0.7222], ["O", 0.8201, 0.6608, 0.9666], ["O", 0.4978, 0.5022, 0.6234], ["O", 0.8187, 0.1701, 0.6237], ["N", 0.1798, 0.6129, 0.7935], ["Zn", 0.3132, 0.3515, 0.9414], ["O", 0.0229, 0.7264, 0.8455], ["Tm", 0.202, 0.8887, 0.8668], ["O", 0.85, 0.6375, 0.9119], ["O", 0.6898, 0.8404, 0.6253], ["Zn", 0.9322, 0.7234, 0.7644], ["O", 0.9407, 0.0987, 0.7249], ["O", 0.7098, 0.774, 0.6855], ["O", 0.6584, 0.8256, 0.9679], ["O", 0.6213, 0.5436, 0.7393], ["O", 0.3783, 0.6433, 0.8594], ["O", 0.1331, 0.6676, 0.6774], ["O", 0.6635, 0.3367, 0.6232], ["O", 0.1156, 0.2598, 0.7838], ["Zn", 0.0932, 0.1401, 0.6915], ["Zn", 0.1292, 0.9945, 0.9441], ["Tm", 0.3302, 0.8338, 0.9412], ["O", 0.6438, 0.326, 0.6813], ["Tm", 0.8473, 0.8306, 0.8984], ["N", 0.199, 0.3536, 0.9086], ["O", 0.0879, 0.8959, 0.7862], ["O", 0.8969, 0.0556, 0.9022], ["O", 0.4957, 0.9853, 0.6235], ["O", 0.2618, 0.5127, 0.7295], ["Tm", 0.1096, 0.1561, 0.8814], ["Tm", 0.0401, 0.0498, 0.7597], ["Tm", 0.279, 0.2849, 0.8179], ["O", 0.1756, 0.335, 0.6206], ["Zn", 1.0, 0.3025, 0.6417], ["O", 0.1039, 0.9611, 0.8994], ["O", 0.429, 0.024, 0.6797], ["N", 0.0954, 0.9697, 0.6794], ["N", 0.4945, 0.492, 0.9604], ["Tm", 0.4273, 0.2076, 0.7001], ["O", 0.6957, 0.0478, 0.6837], ["O", 0.1706, 0.835, 0.6237], ["Zn", 0.6972, 0.1976, 0.7676], ["O", 0.0042, 0.5103, 0.9642], ["Zn", 0.1889, 0.0328, 0.6435], ["Zn", 0.426, 0.197, 0.7614], ["Zn", 0.5313, 0.1838, 0.9443], ["O", 0.1636, 0.3449, 0.9672], ["O", 0.8787, 0.3372, 0.7866], ["O", 0.7791, 0.8072, 0.8562], ["O", 0.29, 0.8701, 0.7318]]}, "structure_after_r2scan": {"lattice_angstrom": [[9.228, 5.328, 0.0], [-9.228, 5.328, 0.0], [0.0, 0.0, 46.611]], "sites_fractional": [["Si", 0.0019, 0.4959, 0.589], ["Si", 0.1682, 0.8333, 0.5882], ["Si", 0.0035, 0.0025, 0.5874], ["Si", 0.1713, 0.3321, 0.5861], ["Si", 0.3343, 0.6642, 0.5883], ["Si", 0.339, 0.1689, 0.5888], ["Si", 0.503, 0.501, 0.5883], ["Si", 0.672, 0.8344, 0.5904], ["Si", 0.5, 0.9963, 0.5882], ["Si", 0.6686, 0.3345, 0.5883], ["Si", 0.8379, 0.6663, 0.5902], ["Si", 0.8323, 0.1656, 0.5885], ["C", 0.1672, 0.665, 0.5751], ["C", 0.335, 0.9992, 0.5748], ["C", 0.1708, 0.1657, 0.5738], ["C", 0.3367, 0.5005, 0.5739], ["C", 0.5028, 0.831, 0.5754], ["C", 0.5027, 0.3347, 0.5746], ["C", 0.6702, 0.6677, 0.5757], ["C", 0.8341, 0.0001, 0.5751], ["C", 0.6657, 0.1652, 0.575], ["C", 0.8364, 0.4991, 0.5751], ["C", 0.0016, 0.833, 0.5748], ["C", 0.0006, 0.3302, 0.5745], ["Si", 0.1667, 0.6665, 0.5344], ["Si", 0.3337, 0.0002, 0.5343], ["Si", 0.1678, 0.1665, 0.5339], ["Si", 0.3346, 0.5007, 0.5339], ["Si", 0.5011, 0.833, 0.5346], ["Si", 0.5005, 0.3338, 0.5342], ["Si", 0.6679, 0.6674, 0.5348], ["Si", 0.8333, 0.0001, 0.5344], ["Si", 0.6666, 0.1666, 0.5343], ["Si", 0.8342, 0.5005, 0.5345], ["Si", 0.0003, 0.8331, 0.5344], ["Si", 0.9998, 0.3329, 0.5341], ["C", 0.1667, 0.5, 0.5205], ["C", 0.3333, 0.8333, 0.5205], ["C", 0.1667, 1.0, 0.5205], ["C", 0.3333, 0.3333, 0.5205], ["C", 0.5, 0.6667, 0.5205], ["C", 0.5, 0.1667, 0.5205], ["C", 0.6667, 0.5, 0.5205], ["C", 0.8333, 0.8333, 0.5205], ["C", 0.6667, 1.0, 0.5205], ["C", 0.8333, 0.3333, 0.5205], ["C", 0.0, 0.6667, 0.5205], ["C", 0.0, 0.1667, 0.5205], ["Si", 0.1667, 0.5, 0.4799], ["Si", 0.3333, 0.8333, 0.4799], ["Si", 0.1667, 1.0, 0.4799], ["Si", 0.3333, 0.3333, 0.4799], ["Si", 0.5, 0.6667, 0.4799], ["Si", 0.5, 0.1667, 0.4799], ["Si", 0.6667, 0.5, 0.4799], ["Si", 0.8333, 0.8333, 0.4799], ["Si", 0.6667, 1.0, 0.4799], ["Si", 0.8333, 0.3333, 0.4799], ["Si", 0.0, 0.6667, 0.4799], ["Si", 0.0, 0.1667, 0.4799], ["C", 0.1667, 0.6667, 0.4664], ["C", 0.3333, 0.0, 0.4664], ["C", 0.1667, 0.1667, 0.4664], ["C", 0.3333, 0.5, 0.4664], ["C", 0.5, 0.8333, 0.4664], ["C", 0.5, 0.3333, 0.4664], ["C", 0.6667, 0.6667, 0.4664], ["C", 0.8333, 0.0, 0.4664], ["C", 0.6667, 0.1667, 0.4664], ["C", 0.8333, 0.5, 0.4664], ["C", 0.0, 0.8333, 0.4664], ["C", 0.0, 0.3333, 0.4664], ["Si", 0.1667, 0.6667, 0.4259], ["Si", 0.3333, 0.0, 0.4259], ["Si", 0.1667, 0.1667, 0.4259], ["Si", 0.3333, 0.5, 0.4259], ["Si", 0.5, 0.8333, 0.4259], ["Si", 0.5, 0.3333, 0.4259], ["Si", 0.6667, 0.6667, 0.4259], ["Si", 0.8333, 0.0, 0.4259], ["Si", 0.6667, 0.1667, 0.4259], ["Si", 0.8333, 0.5, 0.4259], ["Si", 0.0, 0.8333, 0.4259], ["Si", 0.0, 0.3333, 0.4259], ["C", 1.0, 0.5, 0.4125], ["C", 0.1667, 0.8333, 0.4125], ["C", 0.0, 0.0, 0.4125], ["C", 0.1667, 0.3333, 0.4125], ["C", 0.3333, 0.6667, 0.4125], ["C", 0.3333, 0.1667, 0.4125], ["C", 0.5, 0.5, 0.4125], ["C", 0.6667, 0.8333, 0.4125], ["C", 0.5, 1.0, 0.4125], ["C", 0.6667, 0.3333, 0.4125], ["C", 0.8333, 0.6667, 0.4125], ["C", 0.8333, 0.1667, 0.4125], ["Si", 1.0, 0.5, 0.3719], ["Si", 0.1667, 0.8333, 0.3719], ["Si", 0.0, 0.0, 0.3719], ["Si", 0.1667, 0.3333, 0.3719], ["Si", 0.3333, 0.6667, 0.3719], ["Si", 0.3333, 0.1667, 0.3719], ["Si", 0.5, 0.5, 0.3719], ["Si", 0.6667, 0.8333, 0.3719], ["Si", 0.5, 1.0, 0.3719], ["Si", 0.6667, 0.3333, 0.3719], ["Si", 0.8333, 0.6667, 0.3719], ["Si", 0.8333, 0.1667, 0.3719], ["C", 0.1667, 0.6667, 0.3583], ["C", 0.3333, 0.0, 0.3583], ["C", 0.1667, 0.1667, 0.3583], ["C", 0.3333, 0.5, 0.3583], ["C", 0.5, 0.8333, 0.3583], ["C", 0.5, 0.3333, 0.3583], ["C", 0.6667, 0.6667, 0.3583], ["C", 0.8333, 0.0, 0.3583], ["C", 0.6667, 0.1667, 0.3583], ["C", 0.8333, 0.5, 0.3583], ["C", 0.0, 0.8333, 0.3583], ["C", 0.0, 0.3333, 0.3583], ["H", 0.1667, 0.6667, 0.3354], ["H", 0.3333, 0.0, 0.3354], ["H", 0.1667, 0.1667, 0.3354], ["H", 0.3333, 0.5, 0.3354], ["H", 0.5, 0.8333, 0.3354], ["H", 0.5, 0.3333, 0.3354], ["H", 0.6667, 0.6667, 0.3354], ["H", 0.8333, 0.0, 0.3354], ["H", 0.6667, 0.1667, 0.3354], ["H", 0.8333, 0.5, 0.3354], ["H", 0.0, 0.8333, 0.3354], ["H", 0.0, 0.3333, 0.3354], ["Si", 0.9989, 0.5009, 0.9988], ["Si", 0.1609, 0.835, 0.9987], ["Si", 0.9924, 0.9995, 0.9977], ["Si", 0.1628, 0.333, 0.0001], ["Si", 0.3333, 0.6662, 0.9998], ["Si", 0.3315, 0.1681, 0.9982], ["Si", 0.4969, 0.4984, 0.9977], ["Si", 0.6661, 0.8351, 0.0015], ["Si", 0.5015, 0.0037, 0.9977], ["Si", 0.669, 0.336, 0.0007], ["Si", 0.8275, 0.6654, 0.0009], ["Si", 0.8345, 0.1721, 0.0008], ["C", 0.1657, 0.6679, 0.0123], ["C", 0.3319, 0.0009, 0.0118], ["C", 0.1637, 0.1651, 0.0122], ["C", 0.3318, 0.4992, 0.0129], ["C", 0.498, 0.8352, 0.0131], ["C", 0.498, 0.3333, 0.0125], ["C", 0.6616, 0.6654, 0.0135], ["C", 0.8314, 0.0028, 0.0138], ["C", 0.6654, 0.1672, 0.0135], ["C", 0.8344, 0.5015, 0.014], ["C", 0.9953, 0.8323, 0.0134], ["C", 0.9996, 0.3364, 0.0139], ["Si", 0.1664, 0.6672, 0.0535], ["Si", 0.3334, 0.0003, 0.0531], ["Si", 0.1661, 0.1659, 0.0533], ["Si", 0.3337, 0.5, 0.0536], ["Si", 0.4995, 0.8341, 0.0537], ["Si", 0.4992, 0.3333, 0.0534], ["Si", 0.6652, 0.6657, 0.0539], ["Si", 0.8338, 0.0007, 0.0541], ["Si", 0.6661, 0.1663, 0.0539], ["Si", 0.834, 0.5003, 0.0541], ["Si", 0.9995, 0.8343, 0.0539], ["Si", 1.0, 0.3343, 0.0541], ["C", 0.1667, 0.5, 0.0674], ["C", 0.3333, 0.8333, 0.0674], ["C", 0.1667, 1.0, 0.0674], ["C", 0.3333, 0.3333, 0.0674], ["C", 0.5, 0.6667, 0.0674], ["C", 0.5, 0.1667, 0.0674], ["C", 0.6667, 0.5, 0.0674], ["C", 0.8333, 0.8333, 0.0674], ["C", 0.6667, 1.0, 0.0674], ["C", 0.8333, 0.3333, 0.0674], ["C", 0.0, 0.6667, 0.0674], ["C", 0.0, 0.1667, 0.0674], ["Si", 0.1667, 0.5, 0.108], ["Si", 0.3333, 0.8333, 0.108], ["Si", 0.1667, 1.0, 0.108], ["Si", 0.3333, 0.3333, 0.108], ["Si", 0.5, 0.6667, 0.108], ["Si", 0.5, 0.1667, 0.108], ["Si", 0.6667, 0.5, 0.108], ["Si", 0.8333, 0.8333, 0.108], ["Si", 0.6667, 1.0, 0.108], ["Si", 0.8333, 0.3333, 0.108], ["Si", 0.0, 0.6667, 0.108], ["Si", 0.0, 0.1667, 0.108], ["C", 0.1667, 0.6667, 0.1216], ["C", 0.3333, 0.0, 0.1216], ["C", 0.1667, 0.1667, 0.1216], ["C", 0.3333, 0.5, 0.1216], ["C", 0.5, 0.8333, 0.1216], ["C", 0.5, 0.3333, 0.1216], ["C", 0.6667, 0.6667, 0.1216], ["C", 0.8333, 0.0, 0.1216], ["C", 0.6667, 0.1667, 0.1216], ["C", 0.8333, 0.5, 0.1216], ["C", 0.0, 0.8333, 0.1216], ["C", 0.0, 0.3333, 0.1216], ["Si", 0.1667, 0.6667, 0.1621], ["Si", 0.3333, 0.0, 0.1621], ["Si", 0.1667, 0.1667, 0.1621], ["Si", 0.3333, 0.5, 0.1621], ["Si", 0.5, 0.8333, 0.1621], ["Si", 0.5, 0.3333, 0.1621], ["Si", 0.6667, 0.6667, 0.1621], ["Si", 0.8333, 0.0, 0.1621], ["Si", 0.6667, 0.1667, 0.1621], ["Si", 0.8333, 0.5, 0.1621], ["Si", 0.0, 0.8333, 0.1621], ["Si", 0.0, 0.3333, 0.1621], ["C", 1.0, 0.5, 0.1754], ["C", 0.1667, 0.8333, 0.1754], ["C", 0.0, 0.0, 0.1754], ["C", 0.1667, 0.3333, 0.1754], ["C", 0.3333, 0.6667, 0.1754], ["C", 0.3333, 0.1667, 0.1754], ["C", 0.5, 0.5, 0.1754], ["C", 0.6667, 0.8333, 0.1754], ["C", 0.5, 1.0, 0.1754], ["C", 0.6667, 0.3333, 0.1754], ["C", 0.8333, 0.6667, 0.1754], ["C", 0.8333, 0.1667, 0.1754], ["Si", 1.0, 0.5, 0.2161], ["Si", 0.1667, 0.8333, 0.2161], ["Si", 0.0, 0.0, 0.2161], ["Si", 0.1667, 0.3333, 0.2161], ["Si", 0.3333, 0.6667, 0.2161], ["Si", 0.3333, 0.1667, 0.2161], ["Si", 0.5, 0.5, 0.2161], ["Si", 0.6667, 0.8333, 0.2161], ["Si", 0.5, 1.0, 0.2161], ["Si", 0.6667, 0.3333, 0.2161], ["Si", 0.8333, 0.6667, 0.2161], ["Si", 0.8333, 0.1667, 0.2161], ["C", 0.1667, 0.6667, 0.2296], ["C", 0.3333, 0.0, 0.2296], ["C", 0.1667, 0.1667, 0.2296], ["C", 0.3333, 0.5, 0.2296], ["C", 0.5, 0.8333, 0.2296], ["C", 0.5, 0.3333, 0.2296], ["C", 0.6667, 0.6667, 0.2296], ["C", 0.8333, 0.0, 0.2296], ["C", 0.6667, 0.1667, 0.2296], ["C", 0.8333, 0.5, 0.2296], ["C", 0.0, 0.8333, 0.2296], ["C", 0.0, 0.3333, 0.2296], ["H", 0.1667, 0.6667, 0.2526], ["H", 0.3333, 0.0, 0.2526], ["H", 0.1667, 0.1667, 0.2526], ["H", 0.3333, 0.5, 0.2526], ["H", 0.5, 0.8333, 0.2526], ["H", 0.5, 0.3333, 0.2526], ["H", 0.6667, 0.6667, 0.2526], ["H", 0.8333, 0.0, 0.2526], ["H", 0.6667, 0.1667, 0.2526], ["H", 0.8333, 0.5, 0.2526], ["H", 0.0, 0.8333, 0.2526], ["H", 0.0, 0.3333, 0.2526], ["N", 0.8415, 0.6633, 0.627], ["Zn", 0.1088, 0.4956, 0.6927], ["O", 0.5997, 0.3281, 0.9128], ["O", 0.43, 0.7172, 0.6781], ["O", 0.8434, 0.1806, 0.9656], ["O", 0.3103, 0.8401, 0.8961], ["Tm", 0.3299, 0.4838, 0.6511], ["O", 0.6017, 0.8031, 0.911], ["N", 0.9627, 0.5957, 0.7546], ["N", 0.9714, 0.9785, 0.9609], ["Tm", 0.842, 0.5215, 0.876], ["O", 0.3256, 0.2678, 0.8628], ["Tm", 0.9161, 0.8654, 0.8228], ["O", 0.9412, 0.3864, 0.7187], ["O", 0.8808, 0.0119, 0.796], ["Tm", 0.5054, 0.9632, 0.7211], ["Tm", 0.3261, 0.8193, 0.653], ["Zn", 0.6225, 0.8644, 0.6629], ["Tm", 0.7074, 0.0107, 0.9388], ["Zn", 0.4544, 0.7969, 0.8872], ["Tm", 0.0061, 0.3341, 0.9334], ["O", 0.4614, 0.4383, 0.6825], ["O", 0.0845, 0.2896, 0.8434], ["O", 0.3321, 0.6584, 0.6236], ["O", 0.5647, 0.7873, 0.8116], ["O", 0.0037, 0.4826, 0.6242], ["O", 0.0082, 0.008, 0.6223], ["N", 0.1048, 0.3225, 0.6781], ["O", 0.7542, 0.6473, 0.8015], ["Tm", 0.6146, 0.4093, 0.8189], ["Zn", 0.5205, 0.673, 0.9457], ["N", 0.1478, 0.8314, 0.9616], ["O", 0.3479, 0.1725, 0.6237], ["O", 0.8036, 0.4183, 0.8338], ["Zn", 0.2799, 0.3458, 0.7394], ["Zn", 0.6622, 0.9526, 0.7838], ["Zn", 0.4804, 0.3367, 0.886], ["Tm", 0.1611, 0.4777, 0.8712], ["Tm", 0.0638, 0.7912, 0.7089], ["O", 0.4584, 0.4889, 0.8132], ["O", 0.3314, 0.1683, 0.962], ["O", 0.8537, 0.6128, 0.6869], ["Tm", 0.659, 0.4889, 0.6537], ["N", 0.5102, 0.008, 0.9596], ["Zn", 0.1766, 0.761, 0.7656], ["O", 0.3423, 0.6698, 0.9641], ["O", 0.3502, 0.9214, 0.8327], ["Zn", 0.6653, 0.4898, 0.943], ["Tm", 0.9654, 0.5756, 0.8054], ["Tm", 0.5209, 0.6295, 0.7105], ["O", 0.6275, 0.4976, 0.8608], ["Tm", 0.5542, 0.6418, 0.7773], ["Zn", 0.2506, 0.0011, 0.8082], ["Zn", 0.8935, 0.2069, 0.699], ["Zn", 0.5232, 0.0679, 0.809], ["N", 0.4244, 0.1936, 0.8027], ["Tm", 0.7742, 0.4454, 0.7205], ["N", 0.5861, 0.1998, 0.737], ["Tm", 0.5788, 0.6642, 0.8477], ["O", 0.678, 0.3396, 0.9661], ["N", 0.5977, 0.8312, 0.7457], ["Tm", 0.879, 0.8468, 0.6533], ["Zn", 0.975, 0.6592, 0.9455], ["O", 0.9869, 0.4597, 0.8959], ["Tm", 0.0837, 0.4524, 0.7588], ["Zn", 0.9878, 0.6307, 0.6462], ["Zn", 0.3515, 0.7391, 0.8179], ["Zn", 0.9595, 0.217, 0.8078], ["Tm", 0.6402, 0.1581, 0.6519], ["N", 0.269, 0.1714, 0.7339], ["O", 0.9309, 0.8522, 0.7362], ["O", 0.1215, 0.0289, 0.8404], ["Zn", 0.7819, 0.9036, 0.7237], ["O", 0.816, 0.6556, 0.9663], ["O", 0.5014, 0.5014, 0.6236], ["O", 0.8227, 0.17, 0.624], ["N", 0.1874, 0.6271, 0.7944], ["Zn", 0.3155, 0.3814, 0.9386], ["O", 0.006, 0.7062, 0.8482], ["Tm", 0.1858, 0.8906, 0.8665], ["O", 0.8593, 0.6568, 0.9119], ["O", 0.69, 0.8411, 0.6258], ["Zn", 0.8494, 0.6884, 0.7607], ["O", 0.9475, 0.1055, 0.7265], ["O", 0.7162, 0.7829, 0.6867], ["O", 0.6679, 0.8417, 0.9664], ["O", 0.6302, 0.5532, 0.7434], ["O", 0.3767, 0.6531, 0.8586], ["O", 0.1338, 0.6733, 0.6779], ["O", 0.6658, 0.3349, 0.6234], ["O", 0.1444, 0.282, 0.7799], ["Zn", 0.104, 0.1451, 0.694], ["Zn", 0.1473, 0.0048, 0.9452], ["Tm", 0.3197, 0.8256, 0.9411], ["O", 0.6447, 0.3198, 0.6812], ["Tm", 0.8577, 0.8554, 0.9078], ["N", 0.1981, 0.3687, 0.9058], ["O", 0.0752, 0.8804, 0.7885], ["O", 0.8967, 0.0961, 0.9093], ["O", 0.4963, 0.9856, 0.6235], ["O", 0.2985, 0.524, 0.7338], ["Tm", 0.1034, 0.1617, 0.8809], ["Tm", 0.0504, 0.0531, 0.7599], ["Tm", 0.2664, 0.2817, 0.8196], ["O", 0.1785, 0.3352, 0.6208], ["Zn", 0.005, 0.3002, 0.6417], ["O", 0.0994, 0.9731, 0.9014], ["O", 0.4335, 0.0198, 0.68], ["N", 0.0972, 0.9716, 0.6796], ["N", 0.4949, 0.4945, 0.9598], ["Tm", 0.4222, 0.2031, 0.6976], ["O", 0.7027, 0.0519, 0.6852], ["O", 0.1715, 0.834, 0.6238], ["Zn", 0.7062, 0.2021, 0.7692], ["O", 0.0009, 0.5004, 0.9632], ["Zn", 0.1872, 0.0319, 0.643], ["Zn", 0.4274, 0.1912, 0.7603], ["Zn", 0.5182, 0.1862, 0.9448], ["O", 0.1534, 0.3318, 0.9654], ["O", 0.8952, 0.33, 0.7861], ["O", 0.7968, 0.8258, 0.8628], ["O", 0.277, 0.8681, 0.7327]]}, "definitions": "The barrier for holes is the channel's valence edge less the insulator's, and that for electrons is the insulator's conduction edge less the channel's. By our own rule, the glass's valence edge passes over one filled level for every 20 anions, which in oxides usually puts it 0.2 to 0.7 eV under the highest, and with nitrogen can put it further. Its conduction edge passes over up to as many empty levels that are spread over fewer than ten atoms.", "run_times": ["r²SCAN and HSE06 on the channel's crystal in our DFT code (8 atoms): 8 s on 16 vCPUs (Intel Xeon).", "melt, quench and vibrations of the glass with PET-MAD, 6 runs (115 atoms): 1,995 to 2,146 s each on 4 vCPUs (AMD EPYC).", "r²SCAN relaxation of the glass in our DFT code, 6 runs (115 atoms): 164 to 689 s each on 16 vCPUs (AMD EPYC, Intel Xeon).", "levels of the glass in our DFT code, once with HSE06 and twice with dielectric-dependent PBE0, 6 runs (115 atoms): 320 to 669 s each on 16 vCPUs (AMD EPYC, Intel Xeon).", "melt and quench of the insulator on the channel with PET-MAD, 10 runs (290 atoms): 926 to 1,637 s each on 16 vCPUs (AMD EPYC).", "r²SCAN relaxation of the stack in our DFT code, 10 runs (386 atoms): 389 to 880 s each on 16 vCPUs (AMD EPYC, Intel Xeon)."]}